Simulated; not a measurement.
{"formula": "Ti6ON5", "space_group": "C2/m", "property": "electric field gradients and quadrupole couplings", "method": {"name": "r²SCAN", "program": "dft", "known_error": "In our tests on 74 crystals, 83 quadrupole couplings of various elements lay typically 10% from the measured ones, and within 25% four times in five, though small ones can be far off."}, "notes": ["The gradients are for atoms at rest. Vzz is the tensor's principal value of largest size. A coupling is the size of eQVzz/h, for the isotope's tabulated quadrupole moment Q (Stone, IAEA, INDC(NDS)-0833, 2021). A site's number counts its element's sites in the structure's order."], "caution": "Some of these results are doubtful; see the notes after them.", "structure": {"cell": {"a": 5.196, "b": 9.009, "c": 5.193, "beta": 109.44}, "sites": [["Ti", "4i", 0.2597, 0, 0.7338], ["Ti", "8j", 0.2391, 0.3261, 0.743], ["O", "2a", 0, 0, 0], ["N", "2d", 0, 0.5, 0.5], ["N", "4g", 0, 0.3343, 0], ["N", "4h", 0, 0.1641, 0.5]], "relaxed_in": "r²SCAN", "starting_structure": "a calculated one from the Alexandria database"}, "values": {"sites": {"Ti1": {"Vzz_1e21_V_per_m2": 2.35, "asymmetry": 0.03, "isotope": "49Ti", "quadrupole_coupling_size_MHz": 14.1, "highest_NQR_line_MHz": 3.01}, "Ti2": {"Vzz_1e21_V_per_m2": 2.57, "asymmetry": 0.06, "isotope": "49Ti", "quadrupole_coupling_size_MHz": 15.4, "highest_NQR_line_MHz": 3.29}, "O": {"Vzz_1e21_V_per_m2": 0.31, "asymmetry": 0.87, "isotope": "17O", "quadrupole_coupling_size_MHz": 0.192, "highest_NQR_line_MHz": 0.052}, "N1": {"Vzz_1e21_V_per_m2": -1.49, "asymmetry": 0.18, "Vzz_axis": "towards a neighbouring Ti", "isotope": "14N", "quadrupole_coupling_size_MHz": 0.737, "highest_NQR_line_MHz": 0.585}, "N2": {"Vzz_1e21_V_per_m2": -0.28, "asymmetry": 0.63, "Vzz_axis": "at 19° to its shortest bond (to Ti)", "isotope": "14N", "quadrupole_coupling_size_MHz": 0.14, "highest_NQR_line_MHz": 0.127}, "N3": {"Vzz_1e21_V_per_m2": 0.7, "asymmetry": 0.14, "Vzz_axis": "towards a neighbouring Ti", "isotope": "14N", "quadrupole_coupling_size_MHz": 0.347, "highest_NQR_line_MHz": 0.272}}}, "ground_state": {"method": "r²SCAN", "program": "dft", "energy_above_hull_meV_per_atom": 3, "magnetic_order": "none"}, "notes_on_the_results": {"notes": ["By Löwdin's projections, N1's p orbital along the axis of Vzz holds 1.44 electrons, and the two across it 1.42 each on average; N2's p orbital along the axis of Vzz holds 1.44 electrons, and the two across it 1.44 each on average; N3's p orbital along the axis of Vzz holds 1.43 electrons, and the two across it 1.44 each on average. These counts move charge from anions to cations, so they compare only between sites with like neighbours, and to about 0.03 electron. In our tests an imbalance of under 0.2 electron followed the gradient poorly.", "At Ti1, Ti2 and O, a coarser mesh of k-points may change the gradient by up to a quarter, or by 0.04 × 10²¹ V/m² where it is small.", "Where the asymmetry is near 1, Vzz's sign and axis say little."]}, "run_times": {"this_property": ["r²SCAN single point with electric field gradients, 2 runs (12 atoms): 7 s (900 k-points) and 13 s (12×12×12 k-mesh) on 16 vCPUs (AMD EPYC).", "r²SCAN single point (12 atoms, 900 k-points): 12 s on 16 vCPUs (AMD EPYC).", "Together these used 8.5 vCPU-minutes."]}}